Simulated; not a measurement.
{"formula": "Sr2BiFeO6", "space_group": "I4/m", "property": "effective masses", "method": {"name": "r²SCAN+U without spin–orbit coupling or phonons, as the bare bands' conductivity masses, averaged over each edge's carriers at 300 K", "program": "The DFT code and BoltzTraP2 26.3.1", "known_error": "We have no test on magnets, whose masses depend strongly on the functional and the U."}, "notes": ["A carrier's mass is the harmonic mean over directions.", "The distance to the next band is the least at one k-point, among the states within 0.1 eV of the edge.", "The moments are held in their order, which a real crystal may have lost at 300 K. Another order, even of nearly the same energy, can halve or double a heavy mass.", "Values are capped at 50 mₑ. A heavier mass is only rough, and the interpolation's noise can make it far too light.", "These masses can depend strongly on the U, and with the same U two codes differed by a quarter in one of our tests. Real carriers in such a crystal may hop as small polarons, which are left out.", "The remaining notes are on the crystal's structure and ground state.", "In our tests on oxides, the gap in r²SCAN with a U missed measured ones by 0.5 eV on average, and was about as often too wide as too narrow.", "r²SCAN+U can choose the wrong magnetic order, or give one to a crystal that really has none."], "caution": "Some of these results are doubtful; see the notes after them.", "structure": {"cell": {"a": 5.676, "c": 8.215}, "sites": [["Sr", "4d", 0, 0.5, 0.25], ["Bi", "2a", 0, 0, 0], ["Fe", "2b", 0, 0, 0.5], ["O", "4e", 0, 0, 0.255], ["O", "8h", 0.2039, 0.3076, 0]], "relaxed_in": "r²SCAN+U (U = 2.5 eV on Fe)", "starting_structure": "a calculated one from the Alexandria database"}, "values": {"electron_mass_mₑ": 0.55, "electron_masses_by_direction_mₑ": {"in the ab plane": 0.62, "along c": 0.45}, "electron_density_of_states_mass_mₑ": 0.62, "effective_density_of_conduction_states_at_300_K_per_cm3": 1.2e+19, "distance_to_the_next_conduction_band_of_its_spin_eV": 1.03, "hole_mass_mₑ": 0.9, "hole_masses_by_direction_mₑ": {"in the ab plane": 0.6, "along c": "over 50"}, "hole_density_of_states_mass_mₑ": 2.1, "effective_density_of_valence_states_at_300_K_per_cm3": 7.8e+19, "distance_to_the_next_valence_band_of_its_spin_eV": 0.44}, "ground_state": {"method": "r²SCAN+U", "program": "dft", "energy_above_hull_meV_per_atom": 6, "magnetic_order": "antiferromagnetic"}, "notes_on_the_results": {"notes": ["Holes: 0.60 mₑ in the ab plane and 9000 along c, with a harmonic mean of 0.90. Their density-of-states mass, with all bands and valleys, is 2.13 mₑ. At the edge's own wavevector, the next band of its spin lies 0.53 eV lower. Among the states within 0.1 eV of the edge, that vertical distance falls to about 0.44 eV.", "HSE06 puts a band edge in another valley, so the masses may differ from these.", "The gap of these bands, 1.08 eV, is well under HSE06's, 1.83, but HSE06 can overstate the gaps of such compounds, so either may be the nearer.", "The magnetic cell is twice as large as the crystal's primitive cell. That folds the bands, so the next band can be the same one, brought from another wavevector.", "The remaining notes are on the crystal's structure and ground state.", "The crystal lies 6 meV per atom above another structure of this formula, one from Alexandria in space group P2_1/c.", "In rougher runs, whose k-points may differ, another magnetic order lies only 2.7 meV per Fe above the one that is given, and has a gap in r²SCAN+U that is about 0.4 eV wider."]}, "run_times": {"this_property": ["r²SCAN+U single point with band energies, 7 runs (20 atoms, 150 k-points, spin-polarised): from 10 s (bands at 1 k-point) to 56 s (bands at 163 k-points) on 16 vCPUs (AMD EPYC), summing to 3.6 min.", "BoltzTraP2, band interpolation and Boltzmann transport (20 atoms, 4 bands, 463 irreducible k-points): 14 s on 4 vCPUs (AMD EPYC).", "Together these used 59 vCPU-minutes."]}}